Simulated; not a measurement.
{"formula": "Ba2Mn3As2O2", "space_group": "I4/mmm", "property": "altermagnetism and spin splitting", "method": {"name": "r²SCAN", "program": "dft", "known_error": "Its classing of a given order agreed with a second analysis for all 137 antiferromagnets in our tests, so it is as sure as the calculated order and structure."}, "notes": ["These values belong to the calculated collinear order, which may well not be the real one, and another order would have others.", "The remaining notes are on the crystal's structure and ground state.", "r²SCAN can give a metal moments that are too large, or that the real one lacks, and can choose the wrong order.", "r²SCAN's large moments on Mn made several metals' volumes over 5% too large in our tests."], "structure": {"cell": {"a": 4.213, "c": 19.961}, "sites": [["Ba", "4e", 0, 0, 0.411], ["Mn", "2a", 0, 0, 0], ["Mn", "4d", 0, 0.5, 0.25], ["As", "4e", 0, 0, 0.1766], ["O", "4c", 0, 0.5, 0]], "relaxed_in": "r²SCAN", "starting_structure": "a calculated one from the Materials Project"}, "values": {"is_altermagnet": false, "largest_spin_moment_within_a_sphere_μB": 3.96}, "ground_state": {"method": "r²SCAN", "program": "dft", "energy_above_hull_meV_per_atom": 0, "magnetic_order": "antiferromagnetic"}, "notes_on_the_results": {"notes": ["In the calculated order, spins are opposed in all of the Mn2–Mn2 pairs at 2.98 Å and in none of the Mn1–Mn1 pairs at 4.21 Å. An element's sites are numbered as they come in the structure. The real crystal's pattern can be another.", "It isn't an altermagnet, since a translation takes one spin's atoms to the other's, which makes the two spins' bands the same at every k-point. None of the orders that were searched is one."]}}